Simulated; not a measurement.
{"formula": "AgAuZn", "space_group": "P-6m2", "property": "relaxed structure and formation energy", "method": {"name": "r²SCAN", "program": "dft", "known_error": "On alloys and other crystals with few anions or none in our tests, it missed measured formation enthalpies by 0.05 eV per atom and volumes by 1.5% on average. Its competing phases and elements may have used any of our builds. Put on one zero, their energies agreed within 0.13 meV per atom in nine of ten, but about one magnetic run in fifty ended in another state."}, "notes": ["A learned potential took the relaxation's first steps, and DFT finished it. No distortion of lower symmetry was looked for, except any that an order of spins or orbitals brings, so the crystal may be unstable against one.", "The values with spin–orbit coupling rest on a further run, with no atom moved. All the others leave it out.", "The hull is built from a list of measured and predicted phases of these elements, in the same method. Most of those were relaxed by a learned potential and then loosely by DFT, which in a few left the potential's cell as it was.", "In our tests the cohesive energies of 22 transition metals missed by 0.4 eV per atom on average, and a compound carries its elements' errors in proportion.", "The states at the Fermi level are averaged over about 0.1 eV.", "The formation energy is relative to fcc Ag, fcc Au and hcp Zn."], "caution": "Some of these results are doubtful; see the notes after them.", "values": {"formation_energy_eV_per_atom": -0.121, "energy_above_hull_meV_per_atom": 48, "cohesive_energy_eV_per_atom": 2.71, "band_gap_eV": 0.0, "states_at_fermi_level_per_eV_per_atom": 0.27, "unenhanced_sommerfeld_coefficient_mJ_per_K2_per_mol_of_atoms": 0.63, "density_g_per_cm3": 12.4, "volume_Å3_per_atom": 16.53, "magnetic_order": "none", "formation_energy_with_spin_orbit_eV_per_atom": -0.127, "band_gap_with_spin_orbit_eV": 0.0, "states_at_fermi_level_with_spin_orbit_per_eV_per_atom": 0.27, "dimensions_of_bonding": 3, "is_polar": false, "nearest_neighbours_Å": {"Au–Zn": 2.57, "Ag–Ag": 2.89}, "neighbours": {"Ag": "2 Ag at 2.89 Å, 6 Au at 2.95 Å and 6 Zn at 2.95 Å", "Au": "3 Zn at 2.57 Å, 2 Au at 2.89 Å and 6 Ag at 2.95 Å", "Zn": "3 Au at 2.57 Å, 2 Zn at 2.89 Å and 6 Ag at 2.95 Å"}, "lowest_mixture_of_other_formulas": [{"formula": "Ag2AuZn", "space_group": "I4/mmm", "share_of_atoms": 0.667, "formation_energy_eV_per_atom": -0.116, "structure_is_from": "Alexandria"}, {"formula": "AuZn", "space_group": "P2_13", "share_of_atoms": 0.333, "formation_energy_eV_per_atom": -0.232, "structure_is_by_analogy": true}], "energy_above_that_mixture_meV_per_atom": 34}, "structure": {"cell": {"a": 4.453, "c": 2.888}, "sites": [["Ag", "1a", 0, 0, 0], ["Au", "1d", "1/3", "2/3", 0.5], ["Zn", "1f", "2/3", "1/3", 0.5]], "relaxed_in": "r²SCAN", "before_relaxation": {"source": "a calculated one from the Alexandria database", "space_group": "P3m1", "cell": {"a": 4.502, "c": 2.926}, "sites": [["Ag", "1a", 0, 0, 0], ["Au", "1b", "1/3", "2/3", 0.4877], ["Zn", "1c", "2/3", "1/3", 0.5482]]}}, "notes_on_the_results": {"notes": ["The crystal's relaxation began in space group P3m1 with 3 atoms in the primitive cell, and ended within 0.03 Å of the higher symmetry of space group P-6m2.", "The crystal lies 48 meV per atom above another structure of this formula, one built by analogy with a form of CeAuZn, in space group P6_3/mmc. That structure has a formation energy of −0.169 eV per atom and 16.4 Å³ per atom, and is listed with 6 atoms in its primitive cell. On its own mesh of k-points, that structure's gap is zero in r²SCAN.", "The AuZn in the mixture lies 10 meV per atom below a measured form, which is in space group Pm-3m (COD 1510322).", "No lower state came from starting with parallel spins."]}, "run_times": {"relaxation_and_ground_state": ["The learned potential PET-MAD, first guess at the structure, which DFT may not use (3 atoms): 12 s on 4 vCPUs (AMD EPYC).", "r²SCAN single point, 4 runs (3 atoms): from 7 s (768 k-points, light settings) to 11 s (768 k-points, spin-polarised, light settings) on 4 vCPUs (Intel Xeon), summing to 35 s.", "r²SCAN relaxation (3 atoms, 975 k-points, 8 steps): 23 s on 4 vCPUs (Intel Xeon).", "r²SCAN relaxation (3 atoms, 4,608 k-points, 7 steps): 17 s on 16 vCPUs (Intel Xeon).", "r²SCAN single point with band energies (3 atoms, 1,050 k-points, bands at 449 k-points): 24 s on 4 vCPUs (Intel Xeon).", "r²SCAN single point with density of states (3 atoms, 3,087 k-points): 26 s on 4 vCPUs (Intel Xeon).", "r²SCAN+SOC single point with density of states (3 atoms, 3,087 k-points): 18 s on 16 vCPUs (Intel Xeon).", "Together these used 17 vCPU-minutes."]}}